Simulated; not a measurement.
{"formula": "Tl2MgVCl6", "space_group": "P2_1/c", "property": "relaxed structure and formation energy", "method": {"name": "r²SCAN+U (U = 1 eV on V)", "program": "our DFT code", "known_error": "On oxides and halides with a U in our tests, it missed measured formation enthalpies by 0.03 eV per atom and volumes by 1% on average. Its competing phases and elements may have used any of our builds. Put on one zero, their energies agreed within 0.13 meV per atom in nine of ten, but about one magnetic run in fifty ended in another state."}, "notes": ["A learned potential took the relaxation's first steps, and DFT finished it. No distortion of lower symmetry was looked for, except any that an order of spins or orbitals brings, so the crystal may be unstable against one.", "The values with spin–orbit coupling rest on a further run, with no atom moved and the spins started along c. All the others leave it out. In our tests on six compounds, our DFT code and VASP differed by 0.01 eV per atom on average in the coupling's effect on the formation energy.", "The hull is built from a list of measured and predicted phases of these elements, in the same method. Most of those were relaxed by a learned potential and then loosely by DFT, which in a few left the potential's cell as it was.", "The energies of the metals with a U, and of O₂, F₂ and Cl₂, each have a shift that is fitted to measured formation enthalpies.", "A label such as Cl1 counts that element's sites, in the structure's order.", "The formation energy is relative to hcp Tl, hcp Mg, V's fitted energy and Cl₂'s fitted energy.", "Our list of phases has no other structure of this formula, so none was compared.", "In our tests on five chlorides and bromides, the gap in r²SCAN with a U was up to 1.5 eV too narrow.", "r²SCAN+U can choose the wrong magnetic order, or give one to a crystal that really has none."], "structure": {"cell": {"a": 7.025, "b": 7.016, "c": 12.199, "beta": 125.15}, "sites": [["Tl", "4e", 0.2537, 0.0231, 0.7501], ["Mg", "2a", 0, 0, 0], ["V", "2d", 0.5, 0, 0.5], ["Cl", "4e", 0.2099, 0.0009, 0.25], ["Cl", "4e", 0.2428, 0.7231, 0.0201], ["Cl", "4e", 0.297, 0.2228, 0.0202]], "relaxed_in": "r²SCAN+U (U = 1 eV on V)", "before_relaxation": {"source": "a calculated one from the Alexandria database", "space_group": "P2_1/c", "cell": {"a": 7.056, "b": 7.051, "c": 12.253, "beta": 125.13}, "sites": [["Tl", "4e", 0.2541, 0.0253, 0.7503], ["Mg", "2a", 0, 0, 0], ["V", "2d", 0.5, 0, 0.5], ["Cl", "4e", 0.2107, 0.0009, 0.2517], ["Cl", "4e", 0.2445, 0.7213, 0.0206], ["Cl", "4e", 0.2993, 0.224, 0.0207]]}}, "values": {"formation_energy_eV_per_atom": -1.599, "energy_above_hull_meV_per_atom": 21, "band_gap_eV": 2.92, "gap_is_direct": true, "least_direct_gap_eV": 2.92, "density_g_per_cm3": 4.71, "volume_Å3_per_atom": 24.58, "magnetic_order": "antiferromagnetic", "kind_of_order_is_decided_in_this_method": true, "net_moment_μB_per_formula_unit": 0.0, "formation_energy_with_spin_orbit_eV_per_atom": -1.561, "band_gap_with_spin_orbit_eV": 2.83, "dimensions_of_bonding": 3, "is_polar": false, "nearest_neighbours_Å": {"Mg–Cl": 2.5, "V–Cl": 2.51, "Tl–Cl": 3.26}, "neighbours": {"Tl": "10 Cl at 3.26 to 3.77 Å [2 more Cl at 3.95 Å]", "Mg": "6 Cl (4 at 2.50 and 2 at 2.51 Å) [MgCl₆ octahedron]", "V": "6 Cl at 2.51 Å [VCl₆ octahedron]", "Cl1": "1 Mg at 2.51 Å, 1 V at 2.51 Å and 4 Tl at 3.26 to 3.77 Å", "Cl2": "1 Mg at 2.50 Å, 1 V at 2.51 Å and 3 Tl (1 at 3.26, 1 at 3.43 and 1 at 3.48 Å)", "Cl3": "1 Mg at 2.50 Å, 1 V at 2.51 Å and 3 Tl (1 at 3.26, 1 at 3.43 and 1 at 3.48 Å)"}, "lowest_mixture_of_other_formulas": [{"formula": "TlMgCl3", "space_group": "Pnma", "share_of_atoms": 0.5, "formation_energy_eV_per_atom": -1.783, "structure_is_from": "OQMD"}, {"formula": "TlVCl3", "space_group": "P6_3/mmc", "share_of_atoms": 0.5, "formation_energy_eV_per_atom": -1.458, "structure_is_from": "the Materials Project"}], "energy_above_that_mixture_meV_per_atom": 21}, "notes_on_the_results": {"notes": ["Through its 10 Cl, Tl shares faces with 2 Tl, 2 Mg and 2 V, edges with 4 Tl, 2 Mg and 2 V, and corners with 8 Tl. Through its 6 Cl, Mg shares faces with 4 Tl, edges with 4 Tl, and corners with 6 V. Through its 6 Cl, V shares faces with 4 Tl, edges with 4 Tl, and corners with 6 Mg.", "The spins lie 7.0 Å or more apart and hardly couple, so they would be paramagnetic at all but the lowest temperatures.", "Occupations of the d shells' natural orbitals, out of 1 for each spin, with U = 1 eV on V: V, majority 0.99 × 3, 0.14 × 2 and minority 0.12 × 2, 0.03 × 3.", "The band gap is direct, at the zone-boundary point k = (0.5, 0.5, −0.5). The valence bands are as high at the zone-boundary point k = (0.5, 0.5, 0), to within 0.01 eV. Here k is in the reciprocal axes of the conventional cell."]}, "run_times": {"relaxation_and_ground_state": ["The learned potential PET-OMat, first guess at the structure, which DFT may not use (20 atoms): 6 s on 4 vCPUs (Intel Xeon).", "Our DFT code, r²SCAN+U single point, 5 runs (20 atoms): from 19 s (18 k-points, light settings) to 34 s (24 k-points, spin-polarised) on 4 vCPUs (Intel Xeon), summing to 2.2 min.", "Our DFT code, r²SCAN+U single point, 7 runs (spin-polarised, light settings): from 7 s (20 atoms, 18 k-points) to 21 s (40 atoms, 8 k-points) on 16 vCPUs (Intel Xeon), summing to 91 s.", "Our DFT code, r²SCAN+U relaxation, 3 runs (20 atoms, spin-polarised): from 24 s to 35 s (both of those: 90 k-points, 2 steps) on 16 vCPUs (Intel Xeon), summing to 94 s.", "Our DFT code, r²SCAN+U single point with band energies, 4 runs (20 atoms, spin-polarised): from 15 s (18 k-points, bands at 16 k-points) to 1.7 min (90 k-points, bands at 107 k-points) on 16 vCPUs (Intel Xeon), summing to 3.9 min.", "Our DFT code, r²SCAN+U+SOC single point with band energies (20 atoms, 18 k-points, bands at 16 k-points): 48 s on 16 vCPUs (Intel Xeon).", "Together these used 2.2 vCPU-hours."]}}